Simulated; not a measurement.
{"formula": "Ca2Ag4Ga5", "space_group": "Immm", "property": "orbital make-up of the electronic states", "method": {"name": "r²SCAN, with Löwdin's projections of the states", "program": "our DFT code", "known_error": "In our tests on 61 crystals, our DFT code and VASP agreed within 0.05 eV on a centre and 1 point on a share nine times in ten, but another choice of orbitals often changes a share by 10 to 60% of itself, and typically moves a centre by 0.1 eV, or by 0.3 for an early metal's d and 0.7 for a metal's p."}, "notes": ["Our DFT code projects the states on free atoms' orbitals, made orthogonal by Löwdin's method, and our own script averages over energy, so counts and shares are approximate.", "A shell's centre is the mean energy of the middle 80% of its filled states, over all its element's atoms, and its marks are the means around their 10% and 90% points. Its count includes its share of the bonds, so a formally empty shell has one too.", "Energies are from the Fermi level, and states are counted down to −12 eV, or −17 for Ga 4s and Ga 4p. A shell may have gaps between its marks, so its centre is a mean and needn't be a level. Weight in a distant band can pull a mark far out, and the centre too.", "Densities of states are of both spins, and are converged to about 5%, except beside narrow peaks and in dips. Those at the Fermi level are averaged over about 0.1 eV, so beside a steep edge they take in its tail.", "The rest of the states lies in shells that aren't named, such as most elements' outer s, or in no orbital, as between the atoms. Most metals' empty p shells aren't projected on, so their neighbours' counts and shares take in part of that weight.", "The empty d shell of Ca is projected on for the shares, and not for the counts.", "The d shell of Ca is wide enough to take in part of the neighbours' states, so its weight at the Fermi level can be too high."], "caution": "The crystal's structure or ground state is in some doubt; see the notes after the results.", "structure": {"cell": {"a": 5.348, "b": 9.282, "c": 8.88}, "sites": [["Ca", "4i", 0, 0, 0.2368], ["Ag", "8l", 0, 0.3346, 0.2488], ["Ga", "2b", 0, 0.5, 0.5], ["Ga", "8n", 0.2525, 0.2714, 0]], "relaxed_in": "r²SCAN", "starting_structure": "a calculated one from the Alexandria database"}, "values": {"filled_shells": {"Ag 4d": {"electrons_per_atom": 9.8, "centre_eV": -5.45, "lower_mark_eV": -6.3, "upper_mark_eV": -4.4}, "Ga 4s": {"electrons_per_atom": 1.3, "centre_eV": -6.49, "lower_mark_eV": -9.4, "upper_mark_eV": -2.0}, "Ga 4p": {"electrons_per_atom": 2.6, "centre_eV": -2.99, "lower_mark_eV": -7.3, "upper_mark_eV": -0.5}}, "states_at_the_fermi_level_per_eV_per_atom": 0.33, "mean_states_per_eV_per_atom_in_ranges_from_the_fermi_level": {"−1.5 to 0 eV": 0.4, "−0.3 to 0 eV": 0.34, "0 to 0.3 eV": 0.32, "0 to 1.5 eV": 0.29}, "shares_at_the_fermi_level_percent": {"Ga 4p": 53, "Ca 3d": 22, "Ga 4s": 8, "Ag 4d": 6, "the rest": 11}, "states_at_the_fermi_level_per_eV_per_atom_of_its_element": {"Ca 3d": 0.4, "Ag 4d": 0.055, "Ga 4s": 0.059, "Ga 4p": 0.39}}, "ground_state": {"method": "r²SCAN", "program": "our DFT code", "energy_above_hull_meV_per_atom": 106, "magnetic_order": "none"}, "notes_on_the_results": {"notes": ["Within 1.5 eV of the Fermi level the density of states, per eV and atom and averaged over about 0.1 eV, is highest (0.48) at −1.05 eV. It stays above half of that from −2.28 to +1.43 eV, which reaches beyond those 1.5 eV. Within 1.5 eV of the Fermi level it is lowest (0.23) at +1.45 eV.", "The remaining notes are on the crystal's structure and ground state.", "The crystal's relaxation moved far from the starting structure."]}, "run_times": {"this_property": ["Our DFT code, r²SCAN single point with density of states, 2 runs (11 atoms, 8×8×8 k-mesh, 14×14×14 k-mesh for the density of states): 1.8 min each on 16 vCPUs (Intel Xeon).", "Of these, the runs added for the analysis of the shells (methods run: r²SCAN) used 29 vCPU-minutes.", "Of these, the runs added for the analysis of the Fermi level (methods run: r²SCAN) used 28 vCPU-minutes.", "A calculation may also rest on runs that weren't added for it."]}}